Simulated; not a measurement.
{"formula": "BaCr2P2", "space_group": "I4/mmm", "property": "magnetic moments under pressure", "method": {"name": "r²SCAN, from cells of slightly less and more volume with the shape and atoms relaxed, at 0 K", "program": "dft", "known_error": "In our tests of r²SCAN on three strongly magnetic metals, the net moment's fall with pressure was within 12% of the measured one in two of them, but three times too small in YFe₂, and in 29 crystals whose d ln m/d ln V was 1 or more, another meta-GGA found no magnetic order in half, and typically differed by a factor of two in the rest."}, "notes": ["r²SCAN can give V, Cr or Mn moments that are too large, or that the real metal lacks, and may then make it far too soft. In one test, on ten metals in which a third or more of the atoms were of those elements and had at least 1 μB, three bulk moduli were 24 to 43% below the measured ones, and the rest within 18%.", "The remaining notes are on the crystal's structure and ground state.", "r²SCAN can give a metal moments that are too large, or that the real one lacks, and can choose the wrong order.", "r²SCAN's large moments on Cr made several metals' volumes over 5% too large in our tests."], "values": {"log_moment_slope_with_log_volume": 0.71, "hydrostatic_bulk_modulus_GPa": 60.8}, "structure": {"cell": {"a": 4.024, "c": 12.7}, "sites": [["Ba", "2a", 0, 0, 0], ["Cr", "4d", 0, 0.5, 0.25], ["P", "4e", 0, 0, 0.3529]], "relaxed_in": "r²SCAN", "starting_structure": "a calculated one, made by putting other elements into a structure from the Materials Project or the Crystallography Open Database and relaxing it with the learned potential PET-OMat"}, "ground_state": {"method": "r²SCAN", "program": "dft", "energy_above_hull_meV_per_atom": 0, "magnetic_order": "antiferromagnetic"}, "notes_on_the_results": {"notes": ["With 2% less and more volume (steps of 0.02 in ln V), and the shape and atoms relaxed, in the same magnetic order, the pressure changes by +1.28 and −1.16 GPa, which is a bulk modulus of 60.8 GPa. Each 1% of volume changes a by 0.35% and c by 0.30%.", "The integral of the spin density's size, which is 1.39 μB per atom, changes by −1.46% when squeezed and by +1.37% when stretched, so d ln m/d ln V is 0.71."]}, "run_times": {"this_property": ["r²SCAN relaxation in a fixed cell, 7 runs (10 atoms, 432 k-points, spin-polarised): from 10 s (1 step) to 19 s (3 steps) on 16 vCPUs (AMD EPYC), summing to 94 s."]}}